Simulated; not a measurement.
{"property": "capture of carriers at a defect's level", "host": "4H-SiC", "formula": "SiC", "space_group": "P6_3mc", "defect": "Al on a site of Si next to Si on a site of C", "symbol": "Al_Si–Si_C", "level": "(0/-1)", "lies_on": "the quasi-cubic site of C and the quasi-cubic site of Si", "series": ["Capture at the levels of Al_Si–Si_C in 4H-SiC", "Capture at the (0/-1) level of Al_Si in 4H-SiC, alone and with a neighbouring defect", "Capture at the (0/-1) level of Si_C in 4H-SiC, alone and with a neighbouring defect"], "method": "Every value is calculated by DFT, and not measured, in our plane-wave PAW DFT code. Each is under its method's name: the screened hybrid HSE06; DD-r²SCAN, which is r²SCAN with a share of 1/ε∞ = 0.151 of unscreened exact exchange; the middle-range hybrid HISS; or plain r²SCAN, whose gap is too narrow. The cell has 160 sites, on r²SCAN's lattice, with a shifted 2×2×2 k-mesh and smooth cutoffs centred on 390 eV (HSE06, DD-r²SCAN, HISS and r²SCAN). Each charge's start came from a search of many sites, shapes and spins in r²SCAN and HSE06, on an earlier build. HSE06 relaxed those starts. To find two states that a downhill path joins, one charge's structure is then given the other charge and relaxed. Each method relaxed both states at those spins, and followed each along the line through the minima, with closed shells kept unpolarised. Lower electronic states were searched for at both minima's structures, and not at the other points. The points take a looser SCF tolerance than the default, which moved a test's energy by under 0.2 meV. Where the carrier leaves its orbital on the defect, the difference of the two curves is extended as a straight line. Levels have Kumagai and Oba's correction (Phys. Rev. B 89, 195205), and count from that method's own band edges. The ions beyond the cell are added, as a second vibration that a point charge displaces, to the relaxation energies, Huang–Rhys factors, light, barriers and cross-sections. Cross-sections follow Alkauskas, Yan and Van de Walle (Phys. Rev. B 90, 075202), on each method's anharmonic curves. All take HSE06's electron–phonon coupling with the bands within 26 meV of the edge, uncorrected for the cell's charge, and a point charge's Sommerfeld factor at HSE06's harmonic mean mass. That analysis is by our own code. There is no spin–orbit coupling, dispersion term, vibrational entropy or narrowing of the gap by vibrations.", "lab_check": {"result": "This kind missed most of the marks that were set before it was compared with measurements. Only its levels passed. The figures are HSE06's, mostly for Si, Ge and GaN, and no gate oxide or silicon nitride was checked.", "levels": "Passed in HSE06 and DD-r²SCAN, and missed in the other two. 55 of 57 were found, and missed by 0.13 eV on average (10% of the gap), and by up to 0.67. DD-r²SCAN's missed by 0.13, HISS's by 0.18 and r²SCAN's by 0.28. Differences within a host missed by 0.14 eV, which is 90% of their mean size, though those over 0.2 eV had the right sign in 93% of pairs. The only three in oxides (Ga₂O₃ and ZnO) were all about 0.4 eV too shallow (34 to 71% of their depth). HSE06's gaps of GaN and AlN are 8% too narrow, and the other hybrids' 5 to 16% too wide. Oxides' gaps may be further off.", "relaxation_energies": "Missed. 20 were too large by 0.17 eV on average (53% of the measured mean), as an offset and not a factor, and the other hybrids' were larger still. In GaN about 0.07 eV of that comes from how the measured ones are defined. Changes within a host were good to 28%, and those over 0.1 eV had the right sign in 96% of pairs. Ten phonon energies were 37% too low, largely as they leave out the ions beyond the cell.", "light": "Missed. All 16 energies were too low, by 0.45 eV on average (17%; DD-r²SCAN's missed by 12% and HISS's by 11%) and by up to 1.3 in ZnO, though changes over 0.2 eV within a host all had the right sign. Ten widths in GaN were within 11% on average, but their order was unreliable.", "cross_sections": "Missed badly. 30 of 44 got a value. The 16 that release under three times their relaxation energy were off by a median factor of 10, and by up to 10⁵. The other 14 were off by a median factor of about 6,000, and by up to 10¹⁰ or more, nearly all too low, as were all 7 at attractive centres.", "barriers": "Missed. The cross-sections' own had a value for only 11, which missed by 0.02 eV on average, or as much as their size. Of the 16 classical barriers on the curves, 8 were under 0.1 eV, and the rest were 0.12 to 2.3 eV. So a high barrier or a small cross-section here doesn't show that the real capture is slow."}, "known_error": "A random sample, of 69 levels of 25 defects, was repeated in HSE06 in a cell about twice as large, at one k-point. In gaps over 2 eV the levels moved by 0.3% of the gap on average, the relaxation energies by 1.5% of their mean and the barriers by 5% of theirs. In narrower gaps those were 1.3%, 7% and 27%, the last mostly in a few cases. Cross-sections typically moved under twofold, but at worst by over 10⁵ (in Ge). By the later, fuller set of those repeats, about one in nine distances between the minima, and one in seven Huang–Rhys factors, moved by 10% or more. Searching 26 crossings in all coordinates changed their barriers by about 20% of their mean, and lowered 5 by over 0.1 eV. In a small cell, VASP's HSE06 repeated 172 sums of the two relaxation energies to 0.3% of their mean in the wider gaps, and to 0.5% in the narrower. In one more it ended in another electronic state, and was 55% higher. A barrier that rests on an extended curve is rough. Searching 61 defects again, with three times the random moves, found a lower state at 7 of their 183 stable charges (4%).", "definitions": "Q is the mass-weighted distance along the straight line from the higher charge's minimum (x = 0) to the lower's (x = 1). A charge's relaxation energy is its energy at the other's structure above its own minimum. Its phonon energy is from the cell's curvature along Q about that minimum, and its Huang–Rhys factor counts the phonons in its relaxation. A barrier on the curves is the least classical energy at which the two states meet, with the carrier at its band's edge. Tunnelling or a crossing off the line can make a real activation energy far lower, and a repulsive centre's field adds to it. Marcus's is (released − λ)²/4λ, for the mean relaxation energy λ, where the two are within twofold. A capture is inverted if it releases more than the final charge's relaxation energy. Light's energies are vertical ones, between the level and that band's edge. They're given where they lie in the gap and both charges keep the carrier on the defect, and don't show that it glows. A width is at half height, for a Gaussian. It takes one vibration along the line for all those in the cell, and so is narrower than they would give wherever soft and stiff ones both take part. A cross-section is for direct capture by many phonons alone, into one final structure, and is the coefficient over √(3kT/m), with the density-of-states mass. It leaves out capture through excited or hydrogen-like states, other vibrations, Auger capture and light, so a real one can be far larger. The carrier is taken to be in its band, though many oxides trap holes by themselves. A host's atom between the sites, with an empty site beside it, has sometimes just swung aside by about 1 Å, with its bonds whole. A small v is a vacancy.", "notes_with_values_in_HSE06_unless_they_name_another_method": ["Some of these results are doubtful; see the notes after them."], "band_gap_eV": {"HSE06": 3.14, "DD-r²SCAN": 3.5, "HISS": 3.68, "r²SCAN": 2.61}, "level_above_valence_band_eV": {"HSE06": 1.44, "DD-r²SCAN": 1.6, "HISS": 1.72, "r²SCAN": 1.11}, "distance_between_the_minima_u½Å": {"HSE06": 1.02, "DD-r²SCAN": 1.05, "HISS": 1.03, "r²SCAN": 1.01}, "longest_move_of_an_atom_Å": {"HSE06": 0.14, "DD-r²SCAN": 0.15, "HISS": 0.14, "r²SCAN": 0.14}, "part_of_each_relaxation_energy_from_ions_beyond_the_cell_eV": 0.09, "states": [{"charge": 0, "net_spin_μB": 1, "structure_in_HSE06": "One Al lies 0.55 Å from a 4-fold site of Si, with 3 C at 1.93 Å and 1 Si at 2.36 Å. One Si lies on a 4-fold site of C, with 3 Si at 2.17 Å and 1 Al at 2.36 Å. Those two atoms are 2.36 Å apart.", "relaxation_energy_eV": {"HSE06": 0.41, "DD-r²SCAN": 0.42, "HISS": 0.46, "r²SCAN": 0.38}, "phonon_energy_meV": {"HSE06": 49, "DD-r²SCAN": 49, "HISS": 52, "r²SCAN": 47}, "Huang_Rhys_factor": {"HSE06": 7.2, "DD-r²SCAN": 7.6, "HISS": 7.8, "r²SCAN": 6.8}}, {"charge": -1, "net_spin_μB": 0, "structure_in_HSE06": "One Al lies 0.41 Å from a 4-fold site of Si, with 3 C at 1.95 to 1.96 Å and 1 Si at 2.23 Å. One Si lies on a 4-fold site of C, with 3 Si at 2.14 to 2.15 Å and 1 Al at 2.23 Å. Those two atoms are 2.23 Å apart.", "relaxation_energy_eV": {"HSE06": 0.44, "DD-r²SCAN": 0.46, "HISS": 0.5, "r²SCAN": 0.41}, "phonon_energy_meV": {"HSE06": 55, "DD-r²SCAN": 56, "HISS": 59, "r²SCAN": 54}, "Huang_Rhys_factor": {"HSE06": 7.1, "DD-r²SCAN": 7.4, "HISS": 7.6, "r²SCAN": 6.8}}], "electron_capture": {"reaction": "Al_Si–Si_C(0) + e⁻ → Al_Si–Si_C(-1)", "centre": "neutral", "energy_released_eV": {"HSE06": 1.7, "DD-r²SCAN": 1.9, "HISS": 1.96, "r²SCAN": 1.5}, "Marcus's_barrier_eV": {"HSE06": 0.96, "DD-r²SCAN": 1.21, "HISS": 1.16, "r²SCAN": 0.77}, "emitted_light_eV": {"HSE06": 1.26, "DD-r²SCAN": 1.44, "HISS": 1.46, "r²SCAN": 1.09}, "its_width_at_0_K_eV": {"HSE06": 0.4, "DD-r²SCAN": 0.41, "HISS": 0.43, "r²SCAN": 0.39}, "absorbed_light_that_frees_the_carrier_eV": {"HSE06": 2.1, "DD-r²SCAN": 2.32, "HISS": 2.42, "r²SCAN": 1.88}, "doubts_on_the_cross_section": "In HSE06 the capture releases over three times its relaxation energy, where one vibration gives far too little, and other routes usually take over.", "direct_multiphonon_cross_section_at_300_K_cm²": {"HSE06": 3.1e-22, "DD-r²SCAN": 1.8e-23, "HISS": 2.5e-23, "r²SCAN": 3.8e-21}, "its_range_among_the_hybrids_in_decades": 1.2, "in_HSE06": {"coupling_eV_per_u½Å": 0.0078, "coupling_taken_at": "Al_Si–Si_C(-1)", "Sommerfeld_factor_at_300_K": 1.0, "coefficient_at_300_K_cm³_per_s": 6.1e-15, "cross_section_cm²": {"150 K": 1.5e-22, "450 K": 1e-21}, "its_activation_energy_near_300_K_eV": 0.06}}, "hole_capture": {"reaction": "Al_Si–Si_C(-1) + h⁺ → Al_Si–Si_C(0)", "centre": "attractive", "energy_released_eV": {"HSE06": 1.44, "DD-r²SCAN": 1.6, "HISS": 1.72, "r²SCAN": 1.11}, "barrier_rests_on_an_extended_curve_in": "DD-r²SCAN, HISS and r²SCAN", "Marcus's_barrier_eV": {"HSE06": 0.61, "DD-r²SCAN": 0.76, "HISS": 0.81, "r²SCAN": 0.32}, "emitted_light_eV": {"HSE06": 1.04, "DD-r²SCAN": 1.18, "HISS": 1.26, "r²SCAN": 0.73}, "its_width_at_0_K_eV": {"HSE06": 0.38, "DD-r²SCAN": 0.39, "HISS": 0.41, "r²SCAN": 0.36}, "absorbed_light_that_frees_the_carrier_eV": {"HSE06": 1.88, "DD-r²SCAN": 2.06, "HISS": 2.22, "r²SCAN": 1.52}, "doubts_on_the_cross_section": "In HSE06 the capture releases over three times its relaxation energy, where one vibration gives far too little, and other routes usually take over. An attractive centre often captures much faster through its hydrogen-like states.", "direct_multiphonon_cross_section_at_300_K_cm²": {"HSE06": 1.7e-20, "DD-r²SCAN": 1.7e-21, "HISS": 8.5e-22, "r²SCAN": 1.1e-18}, "its_range_among_the_hybrids_in_decades": 1.3, "in_HSE06": {"coupling_eV_per_u½Å": 0.0028, "coupling_taken_at": "Al_Si–Si_C(0)", "Sommerfeld_factor_at_300_K": 13.0, "coefficient_at_300_K_cm³_per_s": 1.5e-13, "cross_section_cm²": {"150 K": 1.9e-20, "450 K": 2.6e-20}, "its_activation_energy_near_300_K_eV": 0.01}}, "agreement_between_methods": {"the_level_lies": {"in the gap's lower half": "HSE06, DD-r²SCAN, HISS and r²SCAN"}, "the_lower_barrier_on_the_curves_is": {"neither, within 0.05 eV or both too high": "HSE06 and DD-r²SCAN", "the electron's": "HISS", "the hole's": "r²SCAN"}, "the_electron's_capture_is": {"inverted": "HSE06, DD-r²SCAN, HISS and r²SCAN"}, "the_hole's_capture_is": {"inverted": "HSE06, DD-r²SCAN, HISS and r²SCAN"}, "range_of_λ_among_the_hybrids_as_percent_of_its_mean": 12}, "atoms_in_HSE06": {"orbital_that_takes_the_carrier": "By Löwdin's projections at x = 0.5 and one k-point, which can make like atoms differ, it has 43% on Si1 (mostly p), 11% on Al1 (mostly p), 6% on C1 (mostly p), 6% on C3 (mostly p) and 6% on C2 (mostly p), and 4% on the half of the atoms that is furthest from the defect.", "bonds_and_near_distances_that_change_most_Å_from_0_to_-1": ["Al1–Si1 2.356 → 2.228", "Si5–C2 1.869 → 1.837", "Si7–C1 1.869 → 1.837", "Si6–C3 1.870 → 1.838", "Si8–C4 1.923 → 1.897", "C1–Al1 1.928 → 1.954"], "columns": "atom | place at x = 0, in Å from the defect's middle | move to x = 1, in Å | moments at x = 0 and 1, in μB | Bader charges likewise", "nearest_atoms": ["Al1 | 0.00 0.00 -1.18 | 0.00 0.00 0.14 | 0.13 0.00 | 2.33 2.34", "Si1 | 0.00 0.00 1.18 | 0.00 0.00 0.01 | 0.35 0.00 | 1.03 0.80", "C1 | -1.67 0.96 -1.31 | -0.01 0.00 -0.04 | 0.05 0.00 | -2.89 -2.92", "C2 | 0.00 -1.92 -1.30 | 0.00 -0.01 -0.04 | 0.05 0.00 | -2.89 -2.92", "C3 | 1.67 0.96 -1.30 | 0.00 0.00 -0.04 | 0.05 0.00 | -2.88 -2.92", "Si2 | 0.00 2.03 1.94 | 0.00 -0.03 0.03 | 0.03 0.00 | 2.65 2.61", "Si3 | 1.76 -1.01 1.94 | -0.03 0.02 0.03 | 0.03 0.00 | 2.65 2.61", "Si4 | -1.76 -1.02 1.94 | 0.03 0.02 0.03 | 0.03 0.00 | 2.65 2.60", "C4 | 0.00 0.00 -3.72 | 0.00 0.00 -0.04 | 0.00 0.00 | -2.87 -2.86", "Si5 | 0.00 -1.84 -3.17 | 0.00 0.01 -0.01 | 0.02 0.00 | 2.85 2.86", "Si6 | 1.60 0.92 -3.17 | -0.01 -0.01 -0.01 | 0.02 0.00 | 2.85 2.86", "Si7 | -1.60 0.92 -3.17 | 0.01 -0.01 -0.01 | 0.02 0.00 | 2.85 2.86", "Si8 | 0.00 0.00 -5.64 | 0.00 0.00 -0.01 | 0.00 0.00 | 2.85 2.85"], "Bader_electrons_on_no_atom_in_the_whole_cell": [2.8, 2.94]}, "curves_in_HSE06": {"columns": "x | Q in u½Å | the cell's energy in eV above its own minimum, of Al_Si–Si_C(0) | of Al_Si–Si_C(-1). Brackets mark a point that the curve leaves out, as one charge's electrons are changing their state there or before it, and a dash one that wasn't obtained.", "points": ["-3.07 | -3.13 | 2.622 | 4.572", "-2.25 | -2.29 | 1.402 | 3.065", "-1.45 | -1.48 | 0.590 | 1.851", "-0.68 | -0.69 | 0.132 | 0.927", "0.00 | 0.00 | 0.000 | 0.351", "0.25 | 0.25 | 0.019 | 0.202", "0.50 | 0.51 | 0.077 | 0.092", "0.75 | 0.76 | 0.176 | 0.023", "1.00 | 1.02 | 0.317 | 0.000", "1.61 | 1.65 | 0.859 | 0.152", "2.21 | 2.25 | 1.664 | 0.618", "2.79 | 2.84 | (2.569) | 1.417", "3.37 | 3.44 | – | 2.618"]}, "host_crystal": {"primitive_cell_Å": ["3.0779 0.0000 0.0000", "-1.5390 2.6655 0.0000", "0.0000 0.0000 10.0772"], "supercell_matrix": [[0, 4, 0], [2, -1, -1], [-5, -2, 0]], "nearest_image_Å": 12.3, "means_over_directions_in_r²SCAN": {"optical_permittivity": 6.64, "static_permittivity": 10.0, "mean_longitudinal_optical_phonon_meV": 121}, "masses_of_one_band_and_valley_in_HSE06": {"electron": {"density_of_states": 0.35, "harmonic_mean": 0.34}, "hole": {"density_of_states": 1.6, "harmonic_mean": 0.68}}}, "notes_on_the_results": {"notes_with_values_in_HSE06_unless_they_name_another_method": ["In the search for starts this pair at -1 lay above its separated parts at every Fermi level, so there it isn't bound, and would last only while they can't move."]}, "run_times": ["HSE06 relaxation and search for lower electronic states in our DFT code, 3 runs (160 atoms): 19 to 30 s each on one H100.", "HSE06 in our DFT code: both charges' relaxations, the points of both curves, and the searches for lower electronic states (160 atoms): 171 s on one H100.", "HSE06 relaxation of the perfect supercell, and band edges in the primitive cell, in our DFT code (160 atoms): 12 s on one H200.", "HSE06 electron–phonon couplings with the band edges in our DFT code (160 atoms): 102 s on one H100.", "DD-r²SCAN in our DFT code: both charges' relaxations, the points of both curves, and the searches for lower electronic states (160 atoms): 262 s on one H100.", "DD-r²SCAN relaxation of the perfect supercell, and band edges in the primitive cell, in our DFT code (160 atoms): 15 s on one H100.", "HISS in our DFT code: both charges' relaxations, the points of both curves, and the searches for lower electronic states (160 atoms): 197 s on one H100.", "HISS relaxation of the perfect supercell, and band edges in the primitive cell, in our DFT code (160 atoms): 33 s on one H200.", "r²SCAN in our DFT code: both charges' relaxations, the points of both curves, and the searches for lower electronic states (160 atoms): 672 s on 32 vCPUs (Intel Xeon 6975P-C).", "r²SCAN relaxation of the perfect supercell, and band edges in the primitive cell, in our DFT code (160 atoms): 17 s on 32 vCPUs (AMD EPYC)."]}